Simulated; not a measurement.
{"formula": "CdAl4O7", "space_group": "C2/c", "property": "surface energy and band edges", "of": {"face": "(1 1 1)", "termination": "Cd, with Al at 0.27 Å beneath it as cut"}, "method": {"name": "r²SCAN on a slab, with HSE06 for the band edges that are marked so", "program": "dft", "known_error": "In our tests on ten faces, ionisation energies were on average 0.4 eV off in HSE06 and 0.8 in r²SCAN, and up to 1.1 and 1.7 too low (MgO), and seven faces' affinities 0.3 and 0.4 eV off on average, and up to 0.9 and 1.2; the surface energy is untested."}, "notes": ["The band edges are the crystal's own, and leave out the face's states in the gap.", "The cut breaks 8.1 Al–O (1.75 to 1.80 Å) and 5.4 Cd–O (2.29 to 2.31 Å) bonds per nm², for the two new faces together.", "The slab is bare and stoichiometric. A learned potential (PET-OMat) chose its cut and starting positions, from which r²SCAN relaxed it, with its middle held. A reconstruction may have been missed.", "The remaining notes are on the crystal's structure and ground state.", "The gap in r²SCAN is typically 20 to 30% too narrow, by our tests."], "caution": "Some of these results are doubtful; see the notes after them.", "values": {"surface_energy_J_per_m2": 1.38, "ionisation_energy_eV": 7.88, "electron_affinity_eV": 4.07, "ionisation_energy_hse06_eV": 8.68, "electron_affinity_hse06_eV": 3.76, "gap_at_face_eV": 2.79, "filled_surface_states_above_valence_top_eV": 1.01, "tensile_surface_stress_averaged_over_directions_N_per_m": 0.0, "outer_atoms_move_out_from_slab_middle_A": {"Cd": -0.09}}, "structure": {"cell": {"a": 12.629, "b": 8.854, "c": 5.417, "beta": 105.39}, "sites": [["Cd", "4e", 0, 0.2101, 0.25], ["Al", "8f", 0.1226, 0.4383, 0.7388], ["Al", "8f", 0.1578, 0.0835, 0.8159], ["O", "4e", 0, 0.4712, 0.25], ["O", "8f", 0.1144, 0.0652, 0.0963], ["O", "8f", 0.1162, 0.2504, 0.648], ["O", "8f", 0.1962, 0.4461, 0.0715]], "relaxed_in": "r²SCAN", "starting_structure": "a calculated one from the Materials Project", "slab": {"atoms": 120, "thickness_A": 19.7, "surface_cell": {"a": 7.71, "b": 10.34, "gamma": 111.6}}}, "ground_state": {"method": "r²SCAN", "program": "dft", "energy_above_hull_meV_per_atom": 20, "magnetic_order": "none"}, "notes_on_the_results": {"notes": ["Relaxing forms new Al–O bonds of 1.77 Å in place of severed ones.", "It moves Al atoms by up to 1.6 Å, so the values are of a face that has rearranged, and may no longer end as it was cut.", "Another cut of this face gives 1.33 J/m²."]}, "run_times": {"this_property": ["The learned potential PET-OMat, first guess at the structure, which DFT may not use (24 atoms): 10 s on 4 vCPUs (AMD EPYC).", "The learned potential PET-OMat, screening and relaxations of candidate slabs, 3 runs (at most 128 atoms): from 1.7 min (1 face) to 8.3 min (15 faces) on 16 vCPUs, summing to 12 min.", "r²SCAN relaxation in a fixed cell, 7 runs (cell with vacuum): from 19 s (72 atoms, 6 k-points, 6 steps) to 87 s (120 atoms, 6 k-points, 7 steps) on 16 vCPUs, summing to 5.4 min.", "r²SCAN single point, 11 runs (cell with vacuum): from 8 s (48 atoms, 6 k-points) to 86 s (120 atoms, 6 k-points) on 16 vCPUs, summing to 5.4 min.", "r²SCAN single point, 3 runs (24 atoms): from 13 s (48 k-points) to 19 s (42 k-points) on 4 vCPUs (Intel Xeon), summing to 48 s.", "r²SCAN single point (48 atoms, 12 k-points, cell with vacuum): 16 s on 16 vCPUs (AMD EPYC).", "r²SCAN single point with band energies, 4 runs (cell with vacuum): from 59 s to 91 s (both of those: 120 atoms, 6 k-points, bands at 17 k-points) on 16 vCPUs, summing to 4.9 min.", "r²SCAN single point with band energies, 2 runs (24 atoms, bands at 1 k-point): 15 s (30 k-points) and 16 s (36 k-points) on 4 vCPUs (Intel Xeon).", "HSE06 single point with band energies (24 atoms, 30 k-points, bands at 2 k-points): 26 s on 16 vCPUs (AMD EPYC).", "HSE06 single point, 4 runs (cell with vacuum): from 46 s (48 atoms, 6 k-points) to 80 s (72 atoms, 4 k-points) on 16 vCPUs, summing to 4.2 min.", "r²SCAN relaxation in a fixed cell (48 atoms, 6 k-points, cell with vacuum, 7 steps): 37 s on 4 vCPUs (Intel Xeon 6975P-C).", "Together these used 8.8 vCPU-hours.", "These runs were for 4 cuts of its faces together."]}}